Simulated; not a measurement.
{"formula": "K2PtCl4", "space_group": "P4/mmm", "property": "lattice thermal conductivity", "of": {"temperature_K": 600}, "method": {"name": "the phonons' Boltzmann equation with three-phonon, four-phonon and isotope scattering, and wave-like tunnelling between branches, on forces from r²SCAN+rVV10", "program": "The DFT code, phono3py 4.13 and FourPhonon 1.3, with our own scripts for the force constants", "known_error": "In our tests near 300 K, some in PBEsol, crystals that were too anharmonic for this method or had imaginary modes came out at 0.3 to 4 times the measured value."}, "notes": ["Wavevectors q are in the reciprocal axes of the conventional cell.", "The values leave out spin–orbit coupling.", "The remaining notes are on the crystal's structure and ground state.", "In our tests on compounds of Rh, Ir, Pd, Pt or Au with oxygen or a halogen, the gap in r²SCAN+rVV10 was typically 30 to 50% narrower than HSE06's, which may itself be too wide.", "With spin–orbit coupling a gap in r²SCAN+rVV10 is usually too narrow, so it needn't be nearer the real one than the gap without."], "caution": "Some of these results are doubtful; see the notes after them.", "values": {"conductivity_W_per_m_K": null}, "structure": {"cell": {"a": 6.958, "c": 4.045}, "sites": [["K", "2e", 0, 0.5, 0.5], ["Pt", "1a", 0, 0, 0], ["Cl", "4j", 0.2351, 0.2351, 0]], "relaxed_in": "r²SCAN+rVV10", "starting_structure": "a measured one from the Crystallography Open Database"}, "ground_state": {"method": "r²SCAN+rVV10", "program": "dft", "energy_above_hull_meV_per_atom": 16, "magnetic_order": "none"}, "notes_on_the_results": {"notes": ["The conductivity isn't settled, since in displacements as large as thermal motion's at 600 K the cubic forces are 33.7% of the harmonic ones, and we trust force constants of the lattice at rest only up to 30%. The fitted force constants give no imaginary phonon.", "Its phonons' widths are on average 13.1% of their frequencies, where we trust this perturbation theory only up to 8%. The solution itself came to 0.52 W/(m K), as a mean over directions. That and the figures below may be far off, and count as no values. In our tests, crystals that were too anharmonic mostly came out at 0.4 to 0.9 times their measured conductivities, but CuI at 4 times. The force constants were fitted to the forces in 98 randomly displaced supercells, with Born charges found by perturbation theory with r²SCAN.", "By direction, the solution came to 0.57 W/(m K) in the plane of a and b, and 0.42 along c.", "The heat capacity is 1.46 MJ/(m³ K). In displacements as large as classical thermal motion's, the cubic forces are 34% of the harmonic ones. The strongest bonds set that figure, which says little of a loosely held atom. Over all the modes, most of which carry little heat, the phonons' widths are on average 13.1% of their frequencies. Four-phonon collisions make 22% of the scattering of those that carry the heat.", "Half of the heat is carried by phonons below 32 cm⁻¹, and nine tenths below 111, in a spectrum that reaches 330 and whose widest gap runs from 210 to 302. Half is carried by free paths of over 4.9 nm, in modes that hold 1.3% of the heat capacity. Half is carried by phonons that are faster than 1.6 km/s, and half by those that live longer than 2.9 ps. These medians follow whichever modes still carry the heat, so more scattering can raise them.", "By frequency, in steps of 20 cm⁻¹ from zero, the shares of the heat are 28, 35, 14, 7, 3, 4 and 4%, with 4% above 140. By branch, counted from the lowest at each wavevector, the first 6 carry 18, 30, 29, 4, 4 and 3%, and the other 15 together 12%.", "These are the 8 modes with the largest shares of the heat on this mesh of 1,377 wavevectors, each with its number of equivalent wavevectors, its frequency, speed and lifetime, and their joint share: branch 3 at q = (1/9, 0, 0), ×4, 17 cm⁻¹, 3.1 km/s, 20 ps, 6.2%; branch 2 at q = (1/9, 0, 1/17), ×8, 12 cm⁻¹, 1.7 km/s, 29 ps, 4.2%; branch 3 at q = (0, 0, 1/17), ×2, 13 cm⁻¹, 2.7 km/s, 37 ps, 3.7%; branch 2 at q = (1/9, 1/9, 0), ×4, 15 cm⁻¹, 2.0 km/s, 23 ps, 2.4%; branch 3 at q = (1/9, 0, 1/17), ×8, 21 cm⁻¹, 2.9 km/s, 5.4 ps, 2.3%; branch 2 at q = (1/9, 1/9, 1/17), ×8, 17 cm⁻¹, 1.9 km/s, 11 ps, 1.9%; branch 3 at q = (1/9, 1/9, 0), ×4, 22 cm⁻¹, 2.7 km/s, 8.0 ps, 1.6%; branch 2 at q = (2/9, 1/9, 1/17), ×16, 23 cm⁻¹, 1.9 km/s, 5.0 ps, 1.4%. The modes nearest Γ also stand for the longer waves that the mesh misses, so their shares, and those of the lowest frequencies, depend on the mesh. The four-phonon rates are sampled at random, so the lifetime and share of a mode that is scattered mostly that way can be far off.", "It would be 23% higher without four-phonon scattering, the same with one isotope of each element, and the same by relaxation times. Tunnelling between modes gives 29% of it, or 0.15 W/(m K), which is left out of the shares of the heat above. Our own correction for the longest sound waves, which phono3py's mesh samples poorly, gives 8% of the conductivity. In grains of 100 nm, whose walls scatter every phonon, it is 0.47 W/(m K), or 90% as much. That includes 0.15 W/(m K) of tunnelling, which was calculated again with the walls' scattering added to the modes' widths. Of the heat in those grains, tunnelling aside, half is carried below 35 cm⁻¹ and nine tenths below 115, and the lowest three branches carry 74%. With tunnelling, the conductivity within such a grain is 0.52 W/(m K) along a, 0.52 along b and 0.37 along c. Tunnelling isn't calculated again for the mean values without four-phonon scattering and with one isotope of each element, but is held at 0.15 W/(m K).", "By the fitted force constants, the lowest optical mode at Γ is 90 cm⁻¹, moving the atoms mostly along c, with 100% of its kinetic energy on Cl; and the lowest mode of the waves that double the cell, at X, is 28 cm⁻¹, moving the atoms mostly perpendicular to c, with 58% of its kinetic energy on Pt and 35% on Cl. Under 40 cm⁻¹ the fit can be off by tens of cm⁻¹, and can hide a weak instability. A mode can be low because its atoms are heavy, so these shares needn't show which atom is held most loosely.", "At 600 K its phonons are strongly damped. Heat then also shifts their frequencies, which is left out, and can change the value by a third or more.", "A separate calculation of its harmonic spectrum, by frozen waves, found no imaginary mode at its own wavevectors."]}, "run_times": {"this_property": ["Drawing of randomly displaced supercells: 1 s on 4 vCPUs (Intel Xeon).", "r²SCAN+rVV10 single point, 74 runs: from 7 s (21 atoms, 2×2×2 k-mesh) to 20 s (28 atoms, 2×2×2 k-mesh) on 4 vCPUs (AMD EPYC), summing to 16 min.", "r²SCAN+rVV10 single point, 28 runs: from 7 s (21 atoms, 18 k-points) to 14 s (35 atoms, 10 k-points) on 16 vCPUs (AMD EPYC), summing to 4.3 min.", "r²SCAN DFPT permittivity and Born charges with their ground state (7 atoms, 72 k-points, further k-points of its own for the field's response): 14 s on 4 vCPUs (AMD EPYC).", "phono3py and FourPhonon, phonon Boltzmann transport with three-phonon scattering and randomly sampled four-phonon processes, after a fit of force constants to given forces (7 atoms, 1,377 three-phonon q-points): 3.2 min on 16 vCPUs (Intel Xeon).", "Together these used 3.0 vCPU-hours."]}}